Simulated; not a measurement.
{"formula": "SrB5O7F3", "space_group": "Cmc2_1", "property": "effective masses", "method": {"name": "r²SCAN without spin–orbit coupling or phonons, as the bare bands' conductivity masses, averaged over each edge's carriers at 300 K", "program": "The DFT code and BoltzTraP2 26.3.1", "known_error": "We have no test on bands as narrow as its holes', whose masses depend strongly on the functional, and whose real carriers often hop as small polarons, while in our tests the electrons' masses of 12 semiconductors were 8% off HSE06's."}, "notes": ["A carrier's mass is the harmonic mean over directions.", "The distance to the next band is the least at one k-point, among the states within 0.1 eV of the edge.", "The remaining notes are on the crystal's structure and ground state.", "The gap in r²SCAN is typically 20 to 30% too narrow, by our tests."], "caution": "The crystal's structure or ground state is in some doubt; see the notes after the results.", "structure": {"cell": {"a": 10.018, "b": 8.666, "c": 8.096}, "sites": [["Sr", "4a", 0, 0.2417, 0], ["B", "4a", 0, 0.1744, 0.3833], ["B", "8b", 0.1349, 0.3559, 0.5792], ["B", "8b", 0.2339, 0.2338, 0.3262], ["O", "4a", 0, 0.3082, 0.5037], ["O", "8b", 0.1145, 0.1765, 0.2761], ["O", "8b", 0.1493, 0.2881, 0.7417], ["O", "8b", 0.243, 0.3136, 0.471], ["F", "4a", 0, 0.0384, 0.481], ["F", "8b", 0.1316, 0.4806, 0.0928]], "relaxed_in": "r²SCAN", "starting_structure": "a calculated one from the Open Quantum Materials Database"}, "values": {"electron_mass_mₑ": 0.62, "electron_masses_by_direction_mₑ": {"along b": 0.55, "along c": 0.65, "along a": 0.7}, "electron_density_of_states_mass_mₑ": 0.62, "effective_density_of_conduction_states_at_300_K_per_cm3": 1.2e+19, "conduction_bottom_at": "Γ", "distance_to_the_next_conduction_band_eV": 0.96, "hole_mass_mₑ": 4.2, "hole_masses_by_direction_mₑ": {"along c": 1.7, "along a": 9.9, "along b": 22}, "hole_density_of_states_mass_mₑ": 5.5, "effective_density_of_valence_states_at_300_K_per_cm3": 3.3e+20, "valence_top_at": "Γ", "distance_to_the_next_valence_band_eV": 0.0}, "ground_state": {"method": "r²SCAN", "program": "dft", "energy_above_hull_meV_per_atom": 0, "magnetic_order": "none"}, "notes_on_the_results": {"notes": ["The remaining notes are on the crystal's structure and ground state.", "The crystal's relaxation moved far from the starting structure."]}, "run_times": {"this_property": ["r²SCAN single point with band energies, 5 runs (32 atoms, 32 k-points): from 23 s (bands at 36 k-points) to 76 s (bands at 320 k-points) on 16 vCPUs (AMD EPYC), summing to 4.0 min.", "BoltzTraP2, band interpolation and Boltzmann transport (32 atoms, 7 bands, 283 irreducible k-points): 4 s on 4 vCPUs (AMD EPYC).", "Together these used 64 vCPU-minutes."]}}